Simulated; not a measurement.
{"formula": "Ba3Te2F2", "space_group": "C2/m", "property": "effective masses", "method": {"name": "r²SCAN+rVV10 without spin–orbit coupling or phonons, as the bare bands' conductivity masses, averaged over each edge's carriers at 300 K", "program": "The DFT code and BoltzTraP2 26.3.1", "known_error": "In our tests against HSE06 with spin–orbit coupling, r²SCAN's mean masses were 8% off for the electrons of 12 semiconductors and 13% off for the holes of nine, which were mostly too light."}, "notes": ["A carrier's mass is the harmonic mean over directions.", "The distance to the next band is the least at one k-point, among the states within 0.1 eV of the edge.", "Spin–orbit coupling on its heavy atoms can change the masses markedly.", "Coordinates of k are in the reciprocal axes of the conventional cell.", "The remaining notes are on the crystal's structure and ground state.", "The gap in r²SCAN+rVV10 is typically 20 to 30% too narrow, by our tests.", "With spin–orbit coupling a gap in r²SCAN+rVV10 is usually too narrow, so it needn't be nearer the real one than the gap without."], "values": {"electron_mass_mₑ": 0.47, "electron_masses_by_direction_mₑ": {"along b": 0.28, "at 10° from c": 0.56, "at 10° from the normal to the bc plane": 0.95}, "electron_density_of_states_mass_mₑ": 0.51, "effective_density_of_conduction_states_at_300_K_per_cm3": 9.1e+18, "conduction_bottom_at": "zone-boundary point k = (1, 0, 0)", "distance_to_the_next_conduction_band_eV": 1.09, "hole_mass_mₑ": 0.81, "hole_masses_by_direction_mₑ": {"at 13° from [10−1]": 0.45, "along b": 1.1, "at 18° from [101]": 1.7}, "hole_density_of_states_mass_mₑ": 1.4, "effective_density_of_valence_states_at_300_K_per_cm3": 4.2e+19, "valence_top_at": "Γ", "distance_to_the_next_valence_band_eV": 0.19}, "structure": {"cell": {"a": 13.564, "b": 4.586, "c": 8.352, "beta": 123.04}, "sites": [["Ba", "2a", 0, 0, 0], ["Ba", "4i", 0.1822, 0, 0.7314], ["Te", "4i", 0.4325, 0, 0.6601], ["F", "4i", 0.2138, 0, 0.0803]], "relaxed_in": "r²SCAN+rVV10", "starting_structure": "a calculated one from the Alexandria database"}, "ground_state": {"method": "r²SCAN+rVV10", "program": "dft", "energy_above_hull_meV_per_atom": 82, "magnetic_order": "none"}, "run_times": {"this_property": ["r²SCAN+rVV10 single point with band energies (7 atoms, 45 k-points, bands at 69 k-points): 16 s on 4 vCPUs (AMD EPYC).", "r²SCAN+rVV10 single point with band energies, 4 runs (7 atoms, 45 k-points): from 10 s (bands at 303 k-points) to 13 s (bands at 320 k-points) on 16 vCPUs (AMD EPYC), summing to 44 s.", "BoltzTraP2, band interpolation and Boltzmann transport (7 atoms, 3 bands, 592 irreducible k-points): 6 s on 4 vCPUs (AMD EPYC).", "Together these used 13 vCPU-minutes."]}}